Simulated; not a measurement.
{"series": "Rh(MeCp)* + O* → Rh* + cyclo[C(CH3)(O)CHCHCHCH]* (MeCp is methylcyclopentadienyl, C6H7), on the clean faces of conductors", "what_changes": "the face", "about": "These values are gathered from the members' own records, and the series may have further members that aren't given here. A pair of members is compared in the methods that have both. The methods disagree on it if two put it in opposite orders, each by more than any stated margin, and it's otherwise too close to tell if one is within that margin. Signs are counted likewise. A percentage is null where the mean size is within the margin. Agreement between methods doesn't show that they're right.", "quantities": [{"quantity": "the reaction's energy, in eV", "methods_and_checks": ["Plane-wave PAW DFT. rev-vdW-DF2 made the structures and vibrations, from starts that learned potentials proposed, and r²SCAN+rVV10, optB88-vdW and RPBE are single points on those structures. optB88-vdW is close kin to rev-vdW-DF2, so their agreement shows little, and RPBE has no dispersion, so it binds large fragments too weakly. A star marks what is adsorbed. Each fragment is alone in its cell on a clean face, where a film that grows is crowded and rough. Energies are electronic, with no zero-point energy unless they say so. Against 9 binding energies of H, O and small molecules on Ru, Rh and Ir, derived from measurements, the mean absolute error was 0.33 eV (29% of the mean size) in rev-vdW-DF2, 0.49 (43%) in r²SCAN+rVV10, 0.33 (29%) in optB88-vdW and 0.29 (25%) in RPBE. In rev-vdW-DF2, all of them were too strong. RPBE's error is mostly that of NH₃ and two alkanes, which it binds too weakly or not at all. In rev-vdW-DF2, 7 differences between them of over 0.2 eV (0.61 on average) were 25% off, and 100% had the right sign. So rev-vdW-DF2 missed our pass mark (0.2 eV and 25%, with differences under 50% off and 85% right in sign). Trends between faces are barely tested. No measured case had a halogen, a precursor or a large ligand, or was on Mo or a compound. In all 26 whole reactions that were checked against tabulated enthalpies (of metal halides, carbonyls and RuO₄), all four methods put the way from the gaseous precursor to the film too far uphill, by a mean 1.6 to 1.9 eV a molecule (47% to 57% of the mean size). Their spread doesn't show this error, and how it's shared among the steps is unknown."], "members": [{"member": "Rh(100)", "note": "Rh(MeCp)* has a ligand that touches its Rh only by another atom than the usual C, which is 3.08 Å away. Rh(MeCp)* has a ring that lies on the slab, and holds its Rh by only one carbon, so it's well on the way to splitting.", "rev-vdW-DF2": 0.56, "r²SCAN+rVV10": 0.69, "optB88-vdW": 0.5, "RPBE": 0.31}, {"member": "Rh(111)", "rev-vdW-DF2": 1.11, "r²SCAN+rVV10": 1.16, "optB88-vdW": 1.16, "RPBE": 1.67}, {"member": "Rh(211)", "note": "Rh(MeCp)* has a ring that lies on the slab, and holds its Rh by only one carbon, so it's well on the way to splitting.", "rev-vdW-DF2": 1.0, "r²SCAN+rVV10": 1.04, "optB88-vdW": 1.01, "RPBE": 1.22}], "agreement": {"margin": 0.05, "all methods but RPBE": {"on_each_member's_sign": {"agree": 3, "disagree": 0}, "on_each_pair's_order": {"agree": 3, "disagree": 0}}, "all methods": {"on_each_member's_sign": {"agree": 3, "disagree": 0}, "on_each_pair's_order": {"agree": 3, "disagree": 0}}, "r²SCAN+rVV10 against rev-vdW-DF2": {"on_each_member's_sign": {"agree": 3, "disagree": 0}, "on_each_pair's_order": {"agree": 3, "disagree": 0}, "mean_difference": 0.0733, "mean_absolute_difference_as_percent_of_the_mean_size": 8.2, "mean_absolute_difference_in_changes_between_members_as_percent_of_their_mean_size": 16.4}, "optB88-vdW against rev-vdW-DF2": {"on_each_member's_sign": {"agree": 3, "disagree": 0}, "on_each_pair's_order": {"agree": 3, "disagree": 0}, "mean_difference": 0.0, "mean_absolute_difference_as_percent_of_the_mean_size": 4.5, "mean_absolute_difference_in_changes_between_members_as_percent_of_their_mean_size": 20.0}, "RPBE against rev-vdW-DF2": {"on_each_member's_sign": {"agree": 3, "disagree": 0}, "on_each_pair's_order": {"agree": 3, "disagree": 0}, "mean_difference": 0.177, "mean_absolute_difference_as_percent_of_the_mean_size": 38.6, "mean_absolute_difference_in_changes_between_members_as_percent_of_their_mean_size": 147.3}}}, {"quantity": "the barrier, as the rise from the reactants to the highest of them, the top and the products, in eV", "methods_and_checks": ["Plane-wave PAW DFT. rev-vdW-DF2 made the structures and vibrations, from starts that learned potentials proposed, and r²SCAN+rVV10, optB88-vdW and RPBE are single points on those structures. optB88-vdW is close kin to rev-vdW-DF2, so their agreement shows little, and RPBE has no dispersion, so it binds large fragments too weakly. A star marks what is adsorbed. Each fragment is alone in its cell on a clean face, where a film that grows is crowded and rough. Energies are electronic, with no zero-point energy unless they say so. Against 15 barriers of small molecules on Ru, Rh, Ir and NiAl, derived from measurements (three are those of functionals that match molecular beams, one of them RPBE), the mean absolute error was 0.41 eV (46% of the mean size) in rev-vdW-DF2, 0.50 (55%) in r²SCAN+rVV10, 0.35 (39%) in optB88-vdW and 0.16 (18%) in RPBE. On average rev-vdW-DF2 put the 7 from the gas 0.56 eV (77%) too low, the 5 splittings on the surface 0.29 eV (31%) too low and the 3 recombinations 0.28 eV (22%) too high. In rev-vdW-DF2, 29 differences between them of over 0.2 eV (0.87 on average) were 58% off, and 86% had the right sign. So rev-vdW-DF2 missed our pass mark (0.2 eV and 25%, with differences under 50% off and 85% right in sign). RPBE met it. Trends between faces are barely tested. No measured case had a halogen, a precursor or a large ligand, or was on Mo or a silicide. In all 26 whole reactions that were checked against tabulated enthalpies (of metal halides, carbonyls and RuO₄), all four methods put the way from the gaseous precursor to the film too far uphill, by a mean 1.6 to 1.9 eV a molecule (47% to 57% of the mean size). Their spread doesn't show this error, and how it's shared among the steps is unknown."], "members": [{"member": "Rh(100)", "note": "Rh(MeCp)* has a ligand that touches its Rh only by another atom than the usual C, which is 3.08 Å away. Rh(MeCp)* has a ring that lies on the slab, and holds its Rh by only one carbon, so it's well on the way to splitting. ", "rev-vdW-DF2": 1.81, "optB88-vdW": 1.71, "RPBE": 1.46}, {"member": "Rh(111)", "r²SCAN+rVV10": 2.19, "optB88-vdW": 2.12, "RPBE": 2.66}, {"member": "Rh(211)", "note": "Rh(MeCp)* has a ring that lies on the slab, and holds its Rh by only one carbon, so it's well on the way to splitting. ", "rev-vdW-DF2": 2.15, "r²SCAN+rVV10": 2.24, "optB88-vdW": 2.11, "RPBE": 2.25}]}]}